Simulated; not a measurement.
{"formula": "Ni4Pd5Pt2", "space_group": "C2/m", "property": "relaxed structure and formation energy", "method": {"name": "r²SCAN", "program": "dft", "known_error": "On magnetic metals in our tests, it missed measured formation enthalpies by 0.08 eV per atom and volumes by 2% on average. Its competing phases and elements may have used any of our builds. Put on one zero, their energies agreed within 0.13 meV per atom in nine of ten, but about one magnetic run in fifty ended in another state."}, "notes": ["A learned potential took the relaxation's first steps, and DFT finished it. No distortion of lower symmetry was looked for, except any that an order of spins or orbitals brings, so the crystal may be unstable against one.", "The values with spin–orbit coupling rest on a further run, with no atom moved and the spins started along c. All the others leave it out.", "The hull is built from a list of measured and predicted phases of these elements, in the same method. Most of those were relaxed by a learned potential and then loosely by DFT, which in a few left the potential's cell as it was.", "In our tests the cohesive energies of 22 transition metals missed by 0.4 eV per atom on average, and a compound carries its elements' errors in proportion.", "The states at the Fermi level are averaged over about 0.1 eV.", "A label such as Ni1 counts that element's sites, in the structure's order.", "The formation energy is relative to ferromagnetic fcc Ni, fcc Pd (ferromagnetic in r²SCAN, unlike the real metal; the moments lower that metal by about 10 meV per Pd atom) and fcc Pt.", "Our list of phases has no other structure of this formula, so none was compared.", "r²SCAN can give a metal moments that are too large, or that the real one lacks, and can choose the wrong order."], "structure": {"cell": {"a": 8.529, "b": 3.813, "c": 9.486, "beta": 103.11}, "sites": [["Ni", "4i", 0.1887, 0, 0.271], ["Ni", "4i", 0.4487, 0, 0.1816], ["Pd", "2a", 0, 0, 0], ["Pd", "4i", 0.2794, 0, 0.905], ["Pd", "4i", 0.3612, 0, 0.5522], ["Pt", "4i", 0.0837, 0, 0.6466]], "relaxed_in": "r²SCAN", "before_relaxation": {"source": "a calculated one from the Alexandria database", "space_group": "C2/m", "cell": {"a": 8.603, "b": 3.844, "c": 9.601, "beta": 103.82}, "sites": [["Ni", "4i", 0.1857, 0, 0.2706], ["Ni", "4i", 0.4512, 0, 0.1824], ["Pd", "2a", 0, 0, 0], ["Pd", "4i", 0.2786, 0, 0.9065], ["Pd", "4i", 0.3619, 0, 0.5516], ["Pt", "4i", 0.0861, 0, 0.6457]]}}, "values": {"formation_energy_eV_per_atom": -0.022, "energy_above_hull_meV_per_atom": 41, "cohesive_energy_eV_per_atom": 4.61, "band_gap_eV": 0.0, "states_at_fermi_level_per_eV_per_atom": 0.77, "unenhanced_sommerfeld_coefficient_mJ_per_K2_per_mol_of_atoms": 1.81, "density_g_per_cm3": 12.79, "volume_Å3_per_atom": 13.66, "magnetic_order": "ferromagnetic", "kind_of_order_is_decided_in_this_method": true, "net_moment_μB_per_formula_unit": 6.02, "formation_energy_with_spin_orbit_eV_per_atom": -0.018, "band_gap_with_spin_orbit_eV": 0.0, "states_at_fermi_level_with_spin_orbit_per_eV_per_atom": 0.82, "dimensions_of_bonding": 3, "is_polar": false, "nearest_neighbours_Å": {"Ni–Ni": 2.55, "Ni–Pt": 2.56, "Ni–Pd": 2.59}, "neighbours": {"Ni1": "3 Ni (1 at 2.55 and 2 at 2.79 Å), 6 Pd at 2.59 to 2.74 Å and 3 Pt (1 at 2.61 and 2 at 2.71 Å) [cuboctahedron]", "Ni2": "3 Ni (1 at 2.55 and 2 at 2.79 Å), 2 Pt at 2.56 Å and 7 Pd at 2.63 to 2.72 Å [cuboctahedron]", "Pd1": "6 Ni (4 at 2.67 and 2 at 2.71 Å) and 6 Pd (4 at 2.69 and 2 at 2.73 Å) [cuboctahedron]", "Pd2": "6 Ni at 2.59 to 2.72 Å, 1 Pt at 2.63 Å and 5 Pd (2 at 2.69, 1 at 2.73 and 2 at 2.75 Å) [cuboctahedron]", "Pd3": "4 Ni (2 at 2.64, 1 at 2.67 and 1 at 2.74 Å), 5 Pt (2 at 2.70, 1 at 2.71 and 2 at 2.80 Å) and 3 Pd (2 at 2.71 and 1 at 2.77 Å) [cuboctahedron]", "Pt": "5 Ni (2 at 2.56, 1 at 2.61 and 2 at 2.71 Å), 6 Pd at 2.63 to 2.80 Å and 1 Pt at 2.82 Å [cuboctahedron]"}, "lowest_mixture_of_other_formulas": [{"formula": "NiPd3", "space_group": "P4/mmm", "share_of_atoms": 0.606, "formation_energy_eV_per_atom": -0.023, "structure_is_by_analogy": true}, {"formula": "NiPt", "space_group": "P4/mmm", "share_of_atoms": 0.333, "formation_energy_eV_per_atom": -0.132, "structure_is_from": "the Materials Project"}, {"formula": "Ni3Pt", "space_group": "Pm-3m", "share_of_atoms": 0.061, "formation_energy_eV_per_atom": -0.09, "structure_is_from": "the Materials Project"}], "energy_above_that_mixture_meV_per_atom": 41}, "run_times": {"relaxation_and_ground_state": ["The learned potential PET-OMat, first guess at the structure, which DFT may not use (11 atoms): 7 s on 4 vCPUs (AMD EPYC).", "r²SCAN single point, 2 runs (11 atoms): 23 s (300 k-points, light settings) and 39 s (60 k-points, spin-polarised) on 4 vCPUs (Intel Xeon).", "r²SCAN single point, 32 runs (spin-polarised): from 12 s (11 atoms, 300 k-points, light settings) to 3.7 min (22 atoms, 392 k-points) on 16 vCPUs, summing to 25 min.", "r²SCAN relaxation, 3 runs (spin-polarised): from 33 s (11 atoms, 288 k-points, 6 steps) to 1.7 min (22 atoms, 160 k-points, 6 steps) on 16 vCPUs (AMD EPYC), summing to 3.2 min.", "r²SCAN single point with band energies (11 atoms, 784 k-points, bands at 414 k-points, spin-polarised): 59 s on 16 vCPUs (AMD EPYC).", "r²SCAN single point with density of states (11 atoms, 144 k-points, 1,152-point k-mesh for the density of states, spin-polarised): 35 s on 16 vCPUs (AMD EPYC).", "r²SCAN+SOC single point with density of states (11 atoms, 144 k-points, 1,152-point k-mesh for the density of states): 80 s on 16 vCPUs (AMD EPYC).", "Together these used 8.3 vCPU-hours."]}}